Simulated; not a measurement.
{"formula": "MnPdPtO6", "space_group": "P-31c", "property": "electric field gradients and quadrupole couplings", "method": {"name": "r²SCAN", "program": "dft", "known_error": "In our tests on 74 crystals, none a known magnet or with a U, 83 quadrupole couplings lay typically 10% from the measured ones, but small ones can be far off, and in four salts with nearly degenerate d orbitals Fe's Mössbauer splittings were mostly 1.6 to 3 times too large."}, "notes": ["The gradients are for atoms at rest. Vzz is the tensor's principal value of largest size. A coupling is the size of eQVzz/h, for the isotope's tabulated quadrupole moment Q (Stone, IAEA, INDC(NDS)-0833, 2021).", "Spin–orbit coupling is left out, which can move the gradients at and beside Pt. In our tests it moved some heavy elements' by next to nothing, and Bi's in Bi₂Se₃ by over half.", "The gradients are those of the magnetic state, whose order, uneven filling of the orbitals or slight distortion can give a site a gradient or an asymmetry that the structure's symmetry forbids. Where it makes a site's atoms differ, the largest is given. An NQR line leaves out the hyperfine field of that order, which would split it.", "The remaining notes are on the crystal's structure and ground state.", "r²SCAN can choose the wrong magnetic order, or give one to a crystal that really has none."], "caution": "Some of these results are doubtful; see the notes after them.", "structure": {"cell": {"a": 5.022, "c": 8.227}, "sites": [["Mn", "2b", 0, 0, 0], ["Pd", "2c", "1/3", "2/3", 0.25], ["Pt", "2d", "2/3", "1/3", 0.25], ["O", "12i", -0.0001, 0.3311, 0.6198]], "relaxed_in": "r²SCAN", "starting_structure": "a calculated one from the Alexandria database"}, "values": {"sites": {"Mn": {"Vzz_1e21_V_per_m2": 0.75, "asymmetry": 0.06, "Vzz_axis": "along c", "isotope": "55Mn", "quadrupole_coupling_size_MHz": 5.96, "highest_NQR_line_MHz": 1.79}, "Pd": {"Vzz_1e21_V_per_m2": null}, "Pt": {"Vzz_1e21_V_per_m2": null}, "O": {"Vzz_1e21_V_per_m2": -15.3, "asymmetry": 0.17, "isotope": "17O", "quadrupole_coupling_size_MHz": 9.45, "highest_NQR_line_MHz": 2.82}}}, "ground_state": {"method": "r²SCAN", "program": "dft", "energy_above_hull_meV_per_atom": 139, "magnetic_order": "antiferromagnetic"}, "notes_on_the_results": {"notes": ["In 10²¹ V/m², Vzz comes out as +1.65 (asymmetry 0.14) at Pd and +2.14 (asymmetry 0.11) at Pt. That isn't given as a value, since it's what is left of large parts that cancel, on which our codes have disagreed.", "Among the atoms of Mn, Vzz lies along 2 different directions.", "By Löwdin's projections, Mn's d orbitals hold 5.01 electrons, and dxy + dx²−y² − (dxz + dyz)/2 − dz² is −0.06, with z along the axis of Vzz. These counts move charge from anions to cations, so they compare only between sites with like neighbours, and to about 0.03 electron. A positive imbalance makes Vzz more positive, but uneven p orbitals, which aren't counted, often outweigh it.", "The remaining notes are on the crystal's structure and ground state.", "A non-collinear magnetic order, of which none was calculated, is likely to be lower.", "The ground state's band edges weren't searched for again with spin–orbit coupling, so its gap with that may be too wide.", "Without a U, the gap in r²SCAN of a compound with moments on an open d shell can be several times too narrow."]}, "run_times": {"this_property": ["r²SCAN single point with electric field gradients (36 atoms, 192 k-points, spin-polarised): 81 s on 16 vCPUs (Intel Xeon).", "r²SCAN single point (36 atoms, 192 k-points, spin-polarised): 1.7 min on 16 vCPUs (Intel Xeon).", "Together these used 49 vCPU-minutes."]}}